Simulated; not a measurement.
{"molecule": "WOF2", "what": "How difluorooxotungsten ionises, takes up an electron and breaks into ions, in the gas", "formula": "F2OW", "about": "Each species is calculated as one molecule in vacuum, in its lowest form found. Molecules are chosen to fill series, and some have never been made.", "series": ["The ions of MOF2, in the gas", "The ions of W(O)X2, in the gas", "The ions of WOₙF2, in the gas", "The ions of WOFₙ, in the gas", "Ions by the loss of O from MOF2, in the gas", "Ions by the loss of O from W(O)X2, in the gas", "Ions by the loss of O from WOFₙ, in the gas", "Ions by the loss of F from MOF2, in the gas", "Ions by the loss of X from W(O)X2, in the gas", "Ions by the loss of F from WOₙF2, in the gas", "Ions by the loss of F from WOFₙ, in the gas"], "method": {"program": "PySCF 2.15.1, with density fitting. Our own code converges most of its orbitals, by direct minimisation, moves the atoms, and does some of its sums in a faster order.", "structures": "Relaxed in ωB97X-D3(BJ) and def2-TZVP (def2-SVP on C and H past 12 atoms), with core potentials beyond Kr, and with diffuse s and p functions for an anion. Differences of its forces gave the harmonic vibrations. Hirshfeld's charges and spins rest on spherical, spin-restricted Hartree–Fock atoms in their ground configurations, with fractional fillings.", "search": "A neutral's shapes, conformers and spins were searched with the learned potential OrbMol-v2, and then with DFT. Each ion was relaxed in its likely spins, first in def2-SVP, from the neutral's structure, from forms that the potential proposed and, with up to 8 atoms, from stretched and bent ones. It's the lowest form that any start reached, even if its bonds changed. Other isomers weren't searched for, and may lie lower.", "energies": "Differences of single points on those structures, with all electrons and scalar relativity (X2C), in x2c-TZVPPall with diffuse s, p and d functions (on H, x2c-TZVPall with a diffuse s). Each electronic state is the lowest found in ωB97X-D3(BJ), and the other methods start from it. Open shells are unrestricted, and so is a singlet where that was found to lower it. The main method is ωB97M-V, whose VV10 term is added after convergence, and B2GP-PLYP is a double hybrid. Each species has the spin that is lowest in ωB97M-V, unless all three other functionals put another lower. PBE0, and r²SCAN more so, tend to spread a hole or an extra electron too widely, which makes such ions too stable. An anion counts only if it holds its electron, in ωB97M-V and at its own structure, since the energy of one that doesn't depends on the basis.", "CCSD(T)": "On BHandHLYP's determinant of the same state, in x2c-QZVPPall with diffuse s to f functions (on H, x2c-TZVPPall with diffuse s and p). The empty orbitals are cut to the natural ones with fillings over about 10⁻⁴, and MP2 adds the rest. The valence is correlated, with the outer core of groups 1 to 12 and the filled d shell of groups 13 and 14. It isn't extrapolated to a complete basis.", "shared_terms": "Every method's value includes the same spin–orbit shift, from two-component X2C with Boettger's screening, in a split-valence basis, with 30% exact and 70% non-collinear Slater exchange, whose spin part is scaled where a transition metal's spin would otherwise change. In tests that scaling itself lowered a state by up to 0.14 eV (2% of an ionisation energy), and which states had it isn't recorded. The shift can also miss much of a degenerate level's lowering, which matters most in small radicals of heavy metals. Adiabatic values and thresholds are for 0 K, with the same unscaled zero-point energies. Vertical ones have none. An affinity is positive where the anion lies below the neutral.", "neutrals_whose_search_was_refined_in_PBE0-D3(BJ)_in_dft": ["WOF2", "WF2"]}, "checks_against_measurements": ["On 24 measured vertical ionisation energies of transition metals' compounds (d⁰ and d¹⁰ halides and oxides, metallocenes and two carbonyls), ωB97M-V is off by a mean of 0.22 eV (2.3%), which passes the limit of 5% that was set beforehand, as do its trends. It had no case like this one, so this counts as unchecked.", "On 23 measured adiabatic ionisation energies of transition metals' compounds (small oxides, carbonyls, Cp compounds and three monofluorides), ωB97M-V is off by a mean of 0.22 eV (2.9%), which passes the limit of 5% that was set beforehand, as do its trends. It had no case like this one, so this counts as unchecked.", "On 36 measured adiabatic electron affinities of transition metals' compounds (mostly oxides and carbonyls, with only two halides), ωB97M-V is off by a mean of 0.20 eV (9.8%), which passes the limit of 12% that was set beforehand, as do its trends. It had no case like this one, so this counts as unchecked.", "On 14 measured vertical detachment energies (two thirds of them of metal halides' closed-shell anions), ωB97M-V is off by a mean of 0.13 eV (2.7%), but that is too few to judge. It gave no value for 1 more. Its mean signed error is -2.0%, and its largest is 0.22 eV. Its differences between related molecules are 17% off, and 5 of the 5 that are clearly not zero have the right sign. The other methods' mean errors are PBE0-D3(BJ) 11.1% on 14, r²SCAN-D4 15.0% on 14, B2GP-PLYP-D3(BJ) 5.4% on 14, CCSD(T) 1.2% on 14.", "On 16 measured thresholds of dissociative ionisation (of halomethanes, three hydrides and three carbonyls), ωB97M-V is off by a mean of 0.25 eV (2.1%), which passes the limit of 3% that was set beforehand, as do its trends. It had no case like this one, so this counts as unchecked.", "Vertical affinities and the other thresholds have no check of their own."], "check_of_the_search": "120 of these molecules, of up to 25 atoms, were drawn at random and calculated again from other starts, with twice the search. Of 63 main-group ones, 59 kept their ionisation energies and adiabatic affinity within 0.05 eV (about 0.5% of an ionisation energy), and in 1 a value changed by over 0.2 eV or only one search found the ion. Of 57 with a transition metal, 54 kept their ionisation energies and adiabatic affinity within 0.05 eV (about 0.5% of an ionisation energy), and in none a value changed by over 0.2 eV or only one search found the ion.", "check_in_a_second_code": "Psi4 1.11 repeated ωB97M-V's single points for 56 small molecules drawn at random, from its own first guess and with no search for the electronic state. Of 99 adiabatic ionisation energies and affinities, 88 agree within 0.02 eV (about 0.2% of an ionisation energy, or 1% of an affinity), and 9 differ by over 0.1 eV. In 8 of those Psi4's total energies are the higher, as they would be if it stopped in a higher state. The median difference is 0.3 meV. ", "doubts": ["Some of these results are doubtful; see the notes after them."], "ionisation": {"vertical_ionisation_energy": {"eV": {"ωB97M-V": 9.46, "PBE0-D3(BJ)": 9.28, "r²SCAN-D4": 9.12, "B2GP-PLYP-D3(BJ)": 9.3, "CCSD(T)": 9.35}, "agreement": "They agree on its sign, and span 0.34 eV (4% of ωB97M-V's).", "of_which_eV": {"spin–orbit": 0.1}}, "adiabatic_ionisation_energy": {"eV": {"ωB97M-V": 9.32, "PBE0-D3(BJ)": 9.12, "r²SCAN-D4": 8.98, "B2GP-PLYP-D3(BJ)": 9.18, "CCSD(T)": 9.27}, "agreement": "They agree on its sign, and span 0.34 eV (4% of ωB97M-V's).", "of_which_eV": {"zero-point": 0.01, "spin–orbit": 0.08}}, "the_ion's_relaxation_from_the_neutral's_structure_in_ωB97M-V_eV": -0.13, "the_orbital_that_is_emptied_in_ωB97M-V": {"percent_on": {"W 5d": 62, "W 6s": 34}, "rms_radius_Å": 1.4, "without_that_electron_it_is_a": "doublet"}}, "attachment": {"vertical_electron_affinity": {"eV": {"ωB97M-V": 1.2, "PBE0-D3(BJ)": 1.28, "r²SCAN-D4": 1.19, "B2GP-PLYP-D3(BJ)": 1.16, "CCSD(T)": 1.18}, "agreement": "They agree on its sign, and span 0.12 eV (10% of ωB97M-V's).", "of_which_eV": {"spin–orbit": -0.08}}, "adiabatic_electron_affinity": {"eV": {"ωB97M-V": 1.51, "PBE0-D3(BJ)": 1.53, "r²SCAN-D4": 1.49, "B2GP-PLYP-D3(BJ)": 1.47, "CCSD(T)": 1.52}, "agreement": "They agree on its sign, and span 0.06 eV (4% of ωB97M-V's).", "of_which_eV": {"zero-point": 0.03, "spin–orbit": -0.1}}, "anion's_vertical_detachment_energy": {"eV": {"ωB97M-V": 1.94, "PBE0-D3(BJ)": 1.8, "r²SCAN-D4": 1.77, "B2GP-PLYP-D3(BJ)": 1.89, "CCSD(T)": 1.92}, "agreement": "They agree on its sign, and span 0.17 eV (9% of ωB97M-V's).", "of_which_eV": {"spin–orbit": -0.02}}, "the_ion's_relaxation_from_the_neutral's_structure_in_ωB97M-V_eV": -0.31, "the_extra_electron's_orbital_in_the_relaxed_anion_in_ωB97M-V": {"percent_on": {"W 5d": 54, "W 6s": 44}, "rms_radius_Å": 1.7, "without_that_electron_it_is_a": "triplet"}}, "breaking": {"a_threshold_is": "The least energy that an electron has to bring, for two parts at rest in their lowest forms. An ion can appear later than that, since no barrier or rate of breaking is calculated, and attachment happens only at the molecule's resonances, which aren't calculated either. A negative threshold means that the step gives out energy. To break a bond into neutrals or an ion pair, an electron usually has to excite the molecule first, which can take several eV more than the energy given. Only the breaks that are listed were calculated, and another, such as one within a ligand or the loss of H2 or HX, may need less.", "breaks": [{"parts": [{"species": "WF2", "name": "tungsten difluoride", "spins": {"WF2": "triplet", "WF2⁺": "quartet", "WF2⁻": "quartet"}, "in_ωB97M-V_eV": {"adiabatic ionisation energy": 8.76, "adiabatic electron affinity": 0.95}}, {"species": "O", "name": "oxygen atom", "spins": {"O": "triplet", "O⁺": "quartet", "O⁻": "doublet"}, "in_ωB97M-V_eV": {"adiabatic ionisation energy": 13.79, "adiabatic electron affinity": 1.47}}], "thresholds": [{"bond dissociation energy at 0 K": "WOF2 → WF2 + O", "eV": {"ωB97M-V": 7.22, "PBE0-D3(BJ)": 7.4, "r²SCAN-D4": 7.92, "B2GP-PLYP-D3(BJ)": 7.62, "CCSD(T)": 7.52}, "agreement": "They agree on its sign, and span 0.70 eV (10% of ωB97M-V's).", "of_which_eV": {"zero-point": -0.09, "spin–orbit": -0.13}}, {"dissociative ionisation": "e⁻ + WOF2 → WF2⁺ + O + 2 e⁻", "eV": {"ωB97M-V": 15.98, "PBE0-D3(BJ)": 15.76, "r²SCAN-D4": 16.04, "B2GP-PLYP-D3(BJ)": 16.19, "CCSD(T)": 16.06}, "agreement": "They agree on its sign, and span 0.43 eV (3% of ωB97M-V's).", "of_which_eV": {"zero-point": -0.09, "spin–orbit": 0.11}, "dissociation_energy_of_WOF2⁺_into_these_in_ωB97M-V_eV": 6.66}, {"dissociative ionisation": "e⁻ + WOF2 → WF2 + O⁺ + 2 e⁻", "eV": {"ωB97M-V": 21.01, "PBE0-D3(BJ)": 21.23, "r²SCAN-D4": 21.61, "B2GP-PLYP-D3(BJ)": 21.27, "CCSD(T)": 21.02}, "agreement": "They agree on its sign, and span 0.60 eV (3% of ωB97M-V's).", "of_which_eV": {"zero-point": -0.09, "spin–orbit": -0.13}, "dissociation_energy_of_WOF2⁺_into_these_in_ωB97M-V_eV": 11.69}, {"dissociative attachment": "e⁻ + WOF2 → WF2⁻ + O", "eV": {"ωB97M-V": 6.27, "PBE0-D3(BJ)": 6.33, "r²SCAN-D4": 6.84, "B2GP-PLYP-D3(BJ)": 6.66, "CCSD(T)": 6.45}, "agreement": "They agree on its sign, and span 0.57 eV (9% of ωB97M-V's).", "of_which_eV": {"zero-point": -0.11, "spin–orbit": 0.1}, "dissociation_energy_of_WOF2⁻_into_these_in_ωB97M-V_eV": 7.79}, {"dissociative attachment": "e⁻ + WOF2 → WF2 + O⁻", "eV": {"ωB97M-V": 5.75, "PBE0-D3(BJ)": 6.03, "r²SCAN-D4": 6.43, "B2GP-PLYP-D3(BJ)": 6.24, "CCSD(T)": 6.13}, "agreement": "They agree on its sign, and span 0.68 eV (12% of ωB97M-V's).", "of_which_eV": {"zero-point": -0.09, "spin–orbit": -0.13}, "dissociation_energy_of_WOF2⁻_into_these_in_ωB97M-V_eV": 7.27}, {"ion pair": "e⁻ + WOF2 → WF2⁺ + O⁻ + e⁻", "eV": {"ωB97M-V": 14.51, "PBE0-D3(BJ)": 14.39, "r²SCAN-D4": 14.55, "B2GP-PLYP-D3(BJ)": 14.81, "CCSD(T)": 14.67}, "agreement": "They agree on its sign, and span 0.42 eV (3% of ωB97M-V's).", "of_which_eV": {"zero-point": -0.09, "spin–orbit": 0.11}}]}, {"parts": [{"species": "WOF", "name": "fluorooxotungsten", "spins": {"WOF": "quartet", "WOF⁺": "triplet", "WOF⁻": "triplet"}, "in_ωB97M-V_eV": {"adiabatic ionisation energy": 8.79, "adiabatic electron affinity": 1.93}}, {"species": "F", "name": "fluorine atom", "spins": {"F": "doublet", "F⁺": "triplet", "F⁻": "singlet"}, "in_ωB97M-V_eV": {"adiabatic ionisation energy": 17.43, "adiabatic electron affinity": 3.34}}], "thresholds": [{"bond dissociation energy at 0 K": "WOF2 → WOF + F", "eV": {"ωB97M-V": 6.2, "PBE0-D3(BJ)": 5.88, "r²SCAN-D4": 6.11, "B2GP-PLYP-D3(BJ)": 6.2, "CCSD(T)": 6.12}, "agreement": "They agree on its sign, and span 0.32 eV (5% of ωB97M-V's).", "of_which_eV": {"zero-point": -0.08, "spin–orbit": 0.12}}, {"dissociative ionisation": "e⁻ + WOF2 → WOF⁺ + F + 2 e⁻", "eV": {"ωB97M-V": 14.99, "PBE0-D3(BJ)": 14.71, "r²SCAN-D4": 14.85, "B2GP-PLYP-D3(BJ)": 14.88, "CCSD(T)": 14.92}, "agreement": "They agree on its sign, and span 0.28 eV (2% of ωB97M-V's).", "of_which_eV": {"zero-point": -0.06, "spin–orbit": 0.07}, "dissociation_energy_of_WOF2⁺_into_these_in_ωB97M-V_eV": 5.67}, {"dissociative ionisation": "e⁻ + WOF2 → WOF + F⁺ + 2 e⁻", "eV": {"ωB97M-V": 23.63, "PBE0-D3(BJ)": 23.31, "r²SCAN-D4": 23.63, "B2GP-PLYP-D3(BJ)": 23.57, "CCSD(T)": 23.44}, "agreement": "They agree on its sign, and span 0.32 eV (1% of ωB97M-V's).", "of_which_eV": {"zero-point": -0.08, "spin–orbit": 0.12}, "dissociation_energy_of_WOF2⁺_into_these_in_ωB97M-V_eV": 14.31}, {"dissociative attachment": "e⁻ + WOF2 → WOF⁻ + F", "eV": {"ωB97M-V": 4.28, "PBE0-D3(BJ)": 4.28, "r²SCAN-D4": 4.67, "B2GP-PLYP-D3(BJ)": 4.4, "CCSD(T)": 4.28}, "agreement": "They agree on its sign, and span 0.39 eV (9% of ωB97M-V's).", "of_which_eV": {"zero-point": -0.09, "spin–orbit": 0.1}, "dissociation_energy_of_WOF2⁻_into_these_in_ωB97M-V_eV": 5.79}, {"dissociative attachment": "e⁻ + WOF2 → WOF + F⁻", "eV": {"ωB97M-V": 2.87, "PBE0-D3(BJ)": 2.66, "r²SCAN-D4": 2.82, "B2GP-PLYP-D3(BJ)": 2.85, "CCSD(T)": 2.77}, "agreement": "They agree on its sign, and span 0.21 eV (7% of ωB97M-V's).", "of_which_eV": {"zero-point": -0.08, "spin–orbit": 0.12}, "dissociation_energy_of_WOF2⁻_into_these_in_ωB97M-V_eV": 4.38}, {"ion pair": "e⁻ + WOF2 → WOF⁺ + F⁻ + e⁻", "eV": {"ωB97M-V": 11.66, "PBE0-D3(BJ)": 11.49, "r²SCAN-D4": 11.56, "B2GP-PLYP-D3(BJ)": 11.53, "CCSD(T)": 11.58}, "agreement": "They agree on its sign, and span 0.17 eV (1% of ωB97M-V's).", "of_which_eV": {"zero-point": -0.06, "spin–orbit": 0.07}}]}], "notes": ["In ωB97M-V the lowest dissociative ionisation here is e⁻ + WOF2 → WOF⁺ + F + 2 e⁻, at 14.99 eV. It's the lowest in the other methods too.", "In ωB97M-V the lowest dissociative attachment here is e⁻ + WOF2 → WOF + F⁻, at 2.87 eV. It's the lowest in the other methods too."]}, "structures": [{"species": "WOF2", "spin": "singlet", "spins_relaxed": ["singlet", "triplet"], "electronic_energies_of_other_low_spins_over_this_one_eV": {"triplet": {"ωB97M-V": 0.28, "PBE0-D3(BJ)": 0.1, "r²SCAN-D4": 0.13, "B2GP-PLYP-D3(BJ)": 0.3}}, "in_ωB97X-D3(BJ)": {"parts": [{"part": "W", "count": 1, "Hirshfeld_charge_e": 0.66}, {"part": "O", "count": 1, "distances_Å": {"W–O": 1.669}, "Hirshfeld_charge_e": -0.29}, {"part": "F", "count": 2, "distances_Å": {"W–F": 1.839}, "Hirshfeld_charge_e": -0.18}], "angles_degrees": {"F–W–F": [132], "F–W–O": [114]}, "zero_point_energy_eV": 0.194, "harmonic_wavenumbers_cm⁻¹": "135 176 274 710 730 1111", "atoms_Å": "W 0.000 0.000 0.000; O 0.786 -0.978 -1.101; F 0.131 1.796 -0.370; F -0.837 -0.924 1.352"}}, {"species": "WOF2⁺", "spin": "doublet", "⟨S²⟩_in_ωB97M-V": 0.75, "starts_relaxed": {"by the learned potential": 20, "by DFT": 8}, "in_ωB97X-D3(BJ)": {"parts": [{"part": "W", "count": 1, "Hirshfeld_charge_e": 1.3, "Hirshfeld_spin": 0.98}, {"part": "O", "count": 1, "distances_Å": {"W–O": 1.646}, "Hirshfeld_charge_e": -0.14, "Hirshfeld_spin": -0.01}, {"part": "F", "count": 2, "distances_Å": {"W–F": 1.8}, "Hirshfeld_charge_e": -0.08, "Hirshfeld_spin": 0.02}], "angles_degrees": {"F–W–F": [127], "F–W–O": [111]}, "zero_point_energy_eV": 0.208, "harmonic_wavenumbers_cm⁻¹": "120 202 292 787 802 1160", "atoms_Å": "W 0.000 0.000 0.000; O -0.111 -0.838 -1.413; F 0.018 1.773 -0.310; F -0.877 -0.856 1.318"}}, {"species": "WOF2⁻", "spin": "doublet", "⟨S²⟩_in_ωB97M-V": 0.76, "spins_relaxed": ["doublet", "quartet"], "starts_relaxed": {"by the learned potential": 40, "by DFT": 10}, "in_ωB97X-D3(BJ)": {"parts": [{"part": "W", "count": 1, "Hirshfeld_charge_e": 0.09, "Hirshfeld_spin": 0.92}, {"part": "O", "count": 1, "distances_Å": {"W–O": 1.706}, "Hirshfeld_charge_e": -0.46, "Hirshfeld_spin": -0.02}, {"part": "F", "count": 2, "distances_Å": {"W–F": 1.926}, "Hirshfeld_charge_e": -0.32, "Hirshfeld_spin": 0.05}], "angles_degrees": {"F–W–F": [115], "F–W–O": [122]}, "zero_point_energy_eV": 0.166, "harmonic_wavenumbers_cm⁻¹": "145 174 177 568 596 1016", "atoms_Å": "W 0.000 0.000 0.000; O 0.465 -0.974 -1.321; F 0.198 1.915 -0.014; F -0.750 -0.743 1.610"}}], "notes_on_the_results": {"doubts": ["ωB97M-V is 0.37 eV from CCSD(T) for e⁻ + WOF2 → WF2 + O⁻, so the main value is unsure.", "CCSD(T) is unsure, since its triples move it by 0.63 eV for e⁻ + WOF2 → WF2⁺ + O + 2 e⁻.", "The methods disagree on the spin of WF2: the singlet is lower in r²SCAN-D4, by up to 0.13 eV. The relaxed WF2 is taken as the triplet in every method.", "The methods disagree on the spin of WF2: the quintet is lower in r²SCAN-D4, by up to 0.09 eV. The relaxed WF2 is taken as the triplet in every method.", "The methods disagree on the spin of WF2⁻: the doublet is lower in r²SCAN-D4, by up to 0.04 eV. The relaxed WF2⁻ is taken as the quartet in every method.", "The methods disagree on the spin of WOF⁻: the singlet is lower in r²SCAN-D4, by up to 0.08 eV. The relaxed WOF⁻ is taken as the triplet in every method."]}, "run_times": ["ωB97X-D3(BJ) relaxations of a neutral species, with its vibrations, and its single points in four functionals and with spin–orbit coupling, and its ions at that structure, its Hartree–Fock orbitals and its dipole in small fields, in PySCF, 5 runs (1 to 4 atoms): 14 to 643 s each on 4 vCPUs (AMD EPYC).", "CCSD(T) in a quadruple-zeta basis, in PySCF, 6 runs (4 atoms): 91 to 444 s each on 16 vCPUs (AMD EPYC, Intel Xeon).", "search over the ions' shapes, conformers and spins, with the learned potential OrbMol-v2, 3 runs (3 to 4 atoms): 26 to 33 s each on 4 vCPUs (AMD EPYC).", "ωB97X-D3(BJ) relaxations of a cation, with its vibrations, and its single points in four functionals and with spin–orbit coupling, in PySCF, 5 runs (1 to 4 atoms): 7 to 464 s each on 4 vCPUs (AMD EPYC).", "ωB97X-D3(BJ) relaxations of an anion, with its vibrations, and its single points in four functionals and with spin–orbit coupling, in PySCF, 5 runs (1 to 4 atoms): 10 to 626 s each on 4 vCPUs (AMD EPYC).", "CCSD(T) in a quadruple-zeta basis, in PySCF, 12 runs (3 atoms): 111 to 283 s each on 8 vCPUs (AMD EPYC, Intel Xeon).", "CCSD(T) in a quadruple-zeta basis, in PySCF, 6 runs (1 atoms): 5 to 10 s each on 4 vCPUs (AMD EPYC).", "search over shapes, conformers and spins, with the learned potential OrbMol-v2 (3 atoms): 14 s on 4 vCPUs (AMD EPYC)."]}